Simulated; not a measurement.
{"formula": "NiZr6Cl15", "space_group": "Im-3m", "property": "phonon spectrum", "method": {"name": "harmonic phonons by finite displacements in r²SCAN", "program": "The DFT code for the forces and phonopy 4.13 for the interpolation, with our own scripts for the force constants and sums", "known_error": "In our tests on crystals that r²SCAN makes magnetic metals, the highest optical frequency at Γ, without any longitudinal shift, was typically 4% from the measured one and at worst 19% (12 crystals), but it gave a stable ferromagnet (hcp Co) a large imaginary mode in two programs."}, "notes": ["The force constants are from frozen waves at 3 distinct wavevectors, on a superlattice that is at least 17 Å across.", "The electrons are smeared by 0.15 eV, which weakens any anomaly that comes from the Fermi surface.", "The sums over the modes are given whether or not the crystal survives to each temperature, and leave out anharmonicity, thermal expansion, the electrons' part and the spins' part.", "The k-points can move a metal's low modes far: in our tests a denser mesh raised one by half in one metal, and made a large imaginary one real in another.", "The spectrum is that of this magnetic state, and weak moments that the real metal lacks could hide an instability.", "An instability that the Fermi surface causes between the calculated wavevectors could be missed, as could a weak one to a uniform strain.", "The Debye temperature is that of a Debye spectrum with the same mean frequency, and can lie far from the usual one, which rests on the sound waves.", "The dispersion's lines are in the reciprocal axes of the conventional cell, and run from Γ up to the wave that doubles the primitive cell. A point with * is interpolated, which is least sure for the lowest branches, and can make a real mode imaginary.", "The remaining notes are on the crystal's structure and ground state.", "Without a U, r²SCAN can turn an insulating oxide or halide with moments into a metal.", "r²SCAN can give a metal moments that are too large, or that the real one lacks, and can choose the wrong order."], "caution": "Some of these results are doubtful; see the notes after them.", "structure": {"cell": {"a": 10.272}, "sites": [["Ni", "2a", 0, 0, 0], ["Zr", "12e", 0.2416, 0, 0], ["Cl", "6b", 0, 0.5, 0.5], ["Cl", "24h", 0, 0.2476, 0.2476]], "relaxed_in": "r²SCAN", "starting_structure": "a calculated one from the Materials Project"}, "values": {"has_imaginary_modes": false, "highest_frequency_cm-1": 323, "optical_frequencies_at_gamma_cm-1": [58, 58, 58, 92, 92, 92, 96, 96, 96, 101, 101, 101, 107, 107, 115, 115, 115, 122, 122, 122, 124, 124, 124, 135, 135, 135, 142, 162, 162, 162, 186, 186, 198, 198, 198, 201, 221, 221, 221, 223, 223, 223, 230, 230, 230, 234, 238, 238, 266, 266, 267, 267, 267, 290, 290, 290, 290, 290, 290, 307, 314, 314, 314], "frequencies_at_zone_boundary_cm-1": {"N": [39, 41, 47, 50, 52, 65, 92, 94, 94, 96, 97, 98, 99, 101, 106, 106, 109, 113, 115, 117, 117, 120, 121, 121, 124, 124, 125, 130, 138, 150, 152, 161, 167, 184, 186, 190, 193, 198, 205, 216, 216, 218, 219, 223, 225, 225, 231, 233, 234, 243, 248, 253, 258, 267, 267, 267, 278, 282, 284, 285, 291, 296, 306, 311, 319, 323], "H": [46, 46, 46, 54, 54, 54, 87, 87, 87, 92, 92, 99, 99, 99, 108, 108, 108, 113, 113, 113, 116, 116, 116, 125, 125, 125, 129, 129, 129, 159, 162, 162, 162, 184, 184, 199, 199, 199, 209, 215, 215, 215, 224, 224, 224, 232, 232, 232, 232, 239, 239, 269, 269, 269, 273, 276, 276, 279, 279, 279, 303, 303, 303, 314, 314, 314]}, "dispersion_cm-1": {"(ζ, 0, 0)": {"ζ = 0": [0, 0, 0, 58, 58, 58, 92, 92, 92, 96, 96, 96, 101, 101, 101, 107, 107, 115, 115, 115, 122, 122, 122, 123, 123, 123, 135, 135, 135, 142, 161, 161, 161, 186, 186, 198, 198, 198, 201, 221, 221, 221, 223, 223, 223, 230, 230, 230, 234, 238, 238, 266, 266, 267, 267, 267, 290, 290, 290, 290, 290, 290, 307, 314, 314, 314], "ζ = 1/2*": [32, 32, 51, 51, 56, 57, 89, 93, 94, 94, 96, 96, 98, 100, 106, 106, 108, 114, 114, 117, 119, 121, 121, 124, 124, 124, 128, 131, 131, 153, 157, 161, 161, 185, 186, 191, 198, 198, 204, 218, 218, 218, 223, 224, 224, 225, 231, 231, 233, 238, 246, 256, 268, 268, 268, 269, 278, 284, 284, 288, 295, 295, 308, 314, 317, 317], "ζ = 1": [46, 46, 46, 54, 54, 54, 87, 87, 87, 92, 92, 99, 99, 99, 108, 108, 108, 113, 113, 113, 116, 116, 116, 125, 125, 125, 129, 129, 129, 159, 162, 162, 162, 184, 184, 199, 199, 199, 209, 215, 215, 215, 224, 224, 224, 232, 232, 232, 232, 239, 239, 269, 269, 269, 273, 276, 276, 279, 279, 279, 303, 303, 303, 314, 314, 314]}, "(ζ, ζ, 0)": {"ζ = 0": [0, 0, 0, 58, 58, 58, 92, 92, 92, 96, 96, 96, 101, 101, 101, 107, 107, 115, 115, 115, 122, 122, 122, 123, 123, 123, 135, 135, 135, 142, 161, 161, 161, 186, 186, 198, 198, 198, 201, 221, 221, 221, 223, 223, 223, 230, 230, 230, 234, 238, 238, 266, 266, 267, 267, 267, 290, 290, 290, 290, 290, 290, 307, 314, 314, 314], "ζ = 1/4*": [23, 31, 44, 52, 55, 55, 92, 92, 92, 95, 98, 100, 101, 101, 104, 104, 106, 114, 115, 118, 121, 121, 122, 123, 123, 123, 127, 133, 136, 148, 155, 161, 162, 186, 187, 194, 196, 198, 202, 218, 219, 220, 223, 223, 224, 224, 231, 231, 234, 240, 242, 262, 263, 266, 267, 267, 284, 286, 287, 288, 291, 292, 309, 311, 317, 319], "ζ = 1/2": [39, 41, 47, 50, 52, 65, 92, 94, 94, 96, 97, 98, 99, 101, 106, 106, 109, 113, 115, 117, 117, 120, 121, 121, 124, 124, 125, 130, 138, 150, 152, 161, 167, 184, 186, 190, 193, 198, 205, 216, 216, 218, 219, 223, 225, 225, 231, 233, 234, 243, 248, 253, 258, 267, 267, 267, 278, 282, 284, 285, 291, 296, 306, 311, 319, 323]}, "(ζ, ζ, ζ)": {"ζ = 0": [0, 0, 0, 58, 58, 58, 92, 92, 92, 96, 96, 96, 101, 101, 101, 107, 107, 115, 115, 115, 122, 122, 122, 123, 123, 123, 135, 135, 135, 142, 161, 161, 161, 186, 186, 198, 198, 198, 201, 221, 221, 221, 223, 223, 223, 230, 230, 230, 234, 238, 238, 266, 266, 267, 267, 267, 290, 290, 290, 290, 290, 290, 307, 314, 314, 314], "ζ = 1/2*": [41, 41, 41, 59, 59, 59, 94, 94, 94, 99, 99, 102, 102, 102, 108, 108, 108, 114, 114, 114, 118, 118, 118, 121, 121, 121, 133, 133, 133, 149, 149, 151, 185, 185, 185, 190, 190, 196, 199, 205, 217, 217, 217, 225, 225, 225, 233, 233, 233, 248, 248, 256, 256, 256, 265, 265, 277, 285, 285, 285, 292, 292, 292, 322, 322, 322], "ζ = 1": [46, 46, 46, 54, 54, 54, 87, 87, 87, 92, 92, 99, 99, 99, 108, 108, 108, 113, 113, 113, 116, 116, 116, 125, 125, 125, 129, 129, 129, 159, 162, 162, 162, 184, 184, 199, 199, 199, 209, 215, 215, 215, 224, 224, 224, 232, 232, 232, 232, 239, 239, 269, 269, 269, 273, 276, 276, 279, 279, 279, 303, 303, 303, 314, 314, 314]}}, "density_of_states": {"bin_width_cm-1": 20, "percent_of_modes": [0, 1, 7, 1, 10, 14, 11, 4, 2, 8, 7, 10, 4, 7, 8, 5, 1]}, "mean_frequency_cm-1": 177, "mean_frequency_by_element_cm-1": {"Ni": 222, "Zr": 168, "Cl": 177}, "debye_temperature_of_the_mean_frequency_K": 339, "widest_gap_cm-1": 22, "branch_groups": [{"branches": 6, "range_cm-1": [0, 65], "kinetic_energy_percent": {"Cl": 51, "Zr": 46}}, {"branches": 60, "range_cm-1": [87, 323], "kinetic_energy_percent": {"Cl": 70, "Zr": 25}}], "zero_point_energy_meV_per_atom": 32.8, "vibrational_free_energy_meV_per_atom": {"50 K": 32, "100 K": 28, "200 K": 10, "298 K": -19, "600 K": -152, "1000 K": -387}, "vibrational_entropy_J_per_K_mol_atoms": {"50 K": 3.6, "100 K": 11.2, "200 K": 24.1, "298 K": 33.0, "600 K": 49.8, "1000 K": 62.4}, "isochoric_heat_capacity_J_per_K_mol_atoms": {"50 K": 6.9, "100 K": 15.1, "200 K": 21.4, "298 K": 23.2, "600 K": 24.5, "1000 K": 24.8}, "isochoric_specific_heat_at_298_K_J_per_g_K": 0.449, "mean_on_site_force_constant_N_per_m": {"Ni": 181, "Zr": 187, "Cl": 79}, "rms_displacement_along_one_axis_at_298_K_Å": {"Ni": 0.084, "Zr": 0.098, "Cl": 0.13}, "rms_displacement_along_one_axis_at_0_K_Å": {"Ni": 0.04, "Zr": 0.04, "Cl": 0.06}}, "ground_state": {"method": "r²SCAN", "program": "dft", "energy_above_hull_meV_per_atom": 0, "magnetic_order": "ferromagnetic", "kind_of_order_is_decided_in_this_method": false}, "notes_on_the_results": {"notes": ["The zone's boundary is listed only where a wave doubles the cell. The softest mode there has 54% of its kinetic energy on Zr and 40% on Cl, and moves the atoms mostly across the wavevector.", "It's calculated as a metal, without LO–TO splitting, so if the real crystal has a gap, the top of each band of modes may be too low.", "The forces are those of its calculated ferromagnetic order at 0 K.", "The remaining notes are on the crystal's structure and ground state.", "The magnetic order is undecided, since the lowest states are too close to rank with confidence.", "The ground state's Fermi level lies about 0.2 eV above a gap of about 0.9 eV, with 1 electron between them for every 22 atoms."]}, "run_times": {"this_property": ["r²SCAN single point, 20 runs (spin-polarised): from 18 s (22 atoms, 128 k-points) to 3.6 min (44 atoms, 64 k-points) on 16 vCPUs, summing to 49 min.", "phonopy, phonon spectrum and thermal properties from given force constants (22 atoms): 2 s on 4 vCPUs (Intel Xeon).", "phonopy, phonon density of states from given force constants (22 atoms): 2 s on 4 vCPUs (Intel Xeon).", "phonopy, phonon dispersion from given force constants (22 atoms): 1 s on 4 vCPUs (Intel Xeon).", "Together these used 13 vCPU-hours."]}}